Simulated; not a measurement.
{"formula": "Au3Sn5Sb", "space_group": "P2/m", "property": "relaxed structure and formation energy", "method": {"name": "r²SCAN", "program": "our DFT code", "known_error": "On alloys and other crystals with few anions or none in our tests, it missed measured formation enthalpies by 0.05 eV per atom and volumes by 1.5% on average. Its competing phases and elements may have used any of our builds. Put on one zero, their energies agreed within 0.13 meV per atom in nine of ten, but about one magnetic run in fifty ended in another state."}, "notes": ["A learned potential took the relaxation's first steps, and DFT finished it. No distortion of lower symmetry was looked for, except any that an order of spins or orbitals brings, so the crystal may be unstable against one.", "The values with spin–orbit coupling rest on a further run, with no atom moved. All the others leave it out. In our tests on six compounds, our DFT code and VASP differed by 0.01 eV per atom on average in the coupling's effect on the formation energy.", "The hull is built from a list of measured and predicted phases of these elements, in the same method. Most of those were relaxed by a learned potential and then loosely by DFT, which in a few left the potential's cell as it was.", "In our tests the cohesive energies of 22 transition metals missed by 0.4 eV per atom on average, and a compound carries its elements' errors in proportion.", "The states at the Fermi level are averaged over about 0.1 eV.", "A label such as Au1 counts that element's sites, in the structure's order.", "The formation energy is relative to fcc Au, grey Sn and rhombohedral Sb.", "Our list of phases has no other structure of this formula, so none was compared.", "r²SCAN puts grey tin, the reference for Sn, about 0.1 eV per atom too far below white tin, the metal (against the real difference in Mehl et al., arXiv:2010.07168). So a metal's formation energy can be about 0.1 eV too high for each Sn atom, as our fit to measured intermetallics also finds, with a wide scatter. That changes its energy above the hull only where elemental Sn is a competing phase."], "structure": {"cell": {"a": 6.88, "b": 4.119, "c": 16.225, "beta": 90.61}, "sites": [["Au", "1a", 0, 0, 0], ["Au", "1h", 0.5, 0.5, 0.5], ["Au", "2m", -0.0009, 0, 0.6672], ["Au", "2n", 0.4997, 0.5, 0.8323], ["Sn", "2m", 0.3592, 0, 0.5963], ["Sn", "2m", 0.362, 0, 0.9312], ["Sn", "2m", 0.3661, 0, 0.2672], ["Sn", "2n", 0.1349, 0.5, 0.4316], ["Sn", "2n", 0.1369, 0.5, 0.0992], ["Sb", "2n", 0.1332, 0.5, 0.7655]], "relaxed_in": "r²SCAN", "before_relaxation": {"source": "a calculated one from the Alexandria database", "space_group": "P2/m", "cell": {"a": 6.927, "b": 4.181, "c": 16.407, "beta": 90.37}, "sites": [["Au", "1a", 0, 0, 0], ["Au", "1h", 0.5, 0.5, 0.5], ["Au", "2m", 0, 0, 0.6684], ["Au", "2n", 0.4993, 0.5, 0.8318], ["Sn", "2m", 0.3599, 0, 0.5957], ["Sn", "2m", 0.3633, 0, 0.9301], ["Sn", "2m", 0.3676, 0, 0.267], ["Sn", "2n", 0.1344, 0.5, 0.4297], ["Sn", "2n", 0.1375, 0.5, 0.0985], ["Sb", "2n", 0.1332, 0.5, 0.765]]}}, "values": {"formation_energy_eV_per_atom": -0.1, "energy_above_hull_meV_per_atom": 1, "cohesive_energy_eV_per_atom": 3.34, "band_gap_eV": 0.0, "states_at_fermi_level_per_eV_per_atom": 0.32, "unenhanced_sommerfeld_coefficient_mJ_per_K2_per_mol_of_atoms": 0.74, "density_g_per_cm3": 9.43, "volume_Å3_per_atom": 25.55, "magnetic_order": "none", "formation_energy_with_spin_orbit_eV_per_atom": -0.12, "band_gap_with_spin_orbit_eV": 0.0, "states_at_fermi_level_with_spin_orbit_per_eV_per_atom": 0.31, "dimensions_of_bonding": 3, "is_polar": false, "nearest_neighbours_Å": {"Au–Sb": 2.73, "Au–Sn": 2.73}, "neighbours": {"Au1 and Au2": "6 Sn at 2.74 to 2.77 Å [octahedron, angles 84 to 96°]", "Au3": "4 Sn (2 at 2.74 and 2 at 2.76 Å) and 2 Sb at 2.76 Å", "Au4": "5 Sn (1 at 2.73 and 4 at 2.78 Å) and 1 Sb at 2.73 Å", "Sn1, Sn2, Sn3 and Sn4": "3 Au at 2.74 to 2.78 Å and 1 Sn at 2.90 to 2.92 Å", "Sn5": "3 Au (1 at 2.73 and 2 at 2.77 Å) and 1 Sb at 2.89 Å", "Sb": "3 Au (1 at 2.73 and 2 at 2.76 Å) and 1 Sn at 2.89 Å"}, "lowest_mixture_of_other_formulas": [{"formula": "Au2Sn3", "space_group": "Pnma", "share_of_atoms": 0.556, "formation_energy_eV_per_atom": -0.115, "structure_is_from": "our own calculations"}, {"formula": "AuSnSb", "space_group": "Pbca", "share_of_atoms": 0.333, "formation_energy_eV_per_atom": -0.113, "structure_is_by_analogy": true}, {"formula": "Sn", "share_of_atoms": 0.111}], "energy_above_that_mixture_meV_per_atom": 1}, "notes_on_the_results": {"notes": ["The relaxed crystal is itself among the listed phases, one from Alexandria.", "No lower state came from starting with parallel spins."]}, "run_times": {"relaxation_and_ground_state": ["The learned potential PET-MAD, first guess at the structure, which DFT may not use (18 atoms): 10 s on 4 vCPUs (AMD EPYC).", "Our DFT code, r²SCAN single point (18 atoms, 24 k-points, spin-polarised): 33 s on 4 vCPUs (Intel Xeon).", "Our DFT code, r²SCAN single point, 4 runs (18 atoms): from 9 s (80 k-points, light settings) to 24 s (192 k-points) on 16 vCPUs (AMD EPYC), summing to 66 s.", "Our DFT code, r²SCAN relaxation (18 atoms, 96 k-points, 7 steps): 39 s on 16 vCPUs (Intel Xeon).", "Our DFT code, r²SCAN single point with band energies (18 atoms, 96 k-points, bands at 148 k-points): 46 s on 16 vCPUs (Intel Xeon).", "Our DFT code, r²SCAN single point with density of states (18 atoms, 70 k-points, 560-point k-mesh for the density of states): 27 s on 16 vCPUs (AMD EPYC).", "Our DFT code, r²SCAN+SOC single point with density of states (18 atoms, 70 k-points, 560-point k-mesh for the density of states): 1.8 min on 16 vCPUs (AMD EPYC).", "Together these used 79 vCPU-minutes."]}}